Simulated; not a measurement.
{"material": "amorphous As₃₀Ge₂₉Se₄₁", "nominal_atomic_percent": {"As": 30.0, "Ge": 29.0, "Se": 41.0}, "how_its_cells_were_made": "A learned potential (a NEP) cooled 6 melts of about 100 atoms (starting temperature 1200 K) at 0.7 K/ps, under 0.3 GPa, and another, PET-MAD, annealed them. VASP, in r²SCAN+rVV10 without spin, then relaxed each glass's atoms and volume at 0 K. The melts were cooled under a load, which was chosen to bring six trial glasses near their measured densities. So fast a quench leaves more disorder than a real glass has, and the composition may really crystallise or unmix.", "cell": "Number 4 of 5. One cell's values scatter about the glass's.", "atoms_in_the_cell": {"As": 30, "Ge": 29, "Se": 41}, "structure": {"method": "A learned potential's quench, last relaxed in r²SCAN+rVV10 by our DFT code.", "cubic_cell_side_angstrom": 13.927, "positions_angstrom": {"As": [[1.64, 11.05, 12.12], [6.43, 6.06, 0.98], [12.9, 7.94, 13.52], [1.45, 9.78, 1.26], [2.32, 12.78, 3.84], [2.66, 0.89, 10.84], [9.64, 0.49, 12.46], [0.19, 9.02, 11.64], [10.66, 11.9, 2.24], [12.95, 9.33, 1.6], [6.22, 2.16, 1.1], [10.37, 2.5, 6.08], [9.62, 10.26, 8.4], [8.52, 4.97, 0.42], [8.98, 8.64, 2.93], [7.84, 1.91, 9.65], [8.73, 3.29, 12.61], [1.6, 11.41, 8.14], [10.22, 6.62, 13.57], [6.94, 8.11, 13.65], [2.96, 10.52, 3.11], [9.95, 0.6, 9.98], [2.03, 6.0, 9.73], [7.5, 0.17, 6.25], [6.75, 1.85, 12.64], [11.31, 6.71, 9.81], [0.83, 12.02, 0.29], [9.22, 8.74, 0.49], [8.37, 4.25, 10.37], [8.13, 2.38, 7.22]], "Ge": [[0.34, 6.08, 0.61], [1.22, 12.77, 10.27], [12.74, 13.85, 5.0], [10.97, 0.38, 1.84], [6.5, 4.43, 6.79], [10.79, 4.32, 9.92], [12.11, 7.39, 3.11], [4.72, 13.31, 3.4], [11.29, 6.02, 6.02], [3.88, 8.9, 9.16], [8.73, 12.43, 9.33], [13.52, 4.03, 3.33], [9.26, 12.03, 12.67], [13.22, 1.96, 9.68], [6.72, 9.74, 3.07], [3.82, 7.28, 4.64], [12.28, 11.6, 0.36], [10.06, 4.01, 2.34], [5.23, 0.76, 5.42], [2.06, 13.1, 6.35], [4.53, 5.63, 9.62], [2.13, 7.46, 11.69], [5.88, 13.56, 1.11], [4.58, 3.05, 12.01], [11.81, 3.18, 8.01], [11.78, 10.25, 6.05], [3.36, 4.2, 4.41], [7.55, 6.64, 3.11], [2.55, 0.93, 0.71]], "Se": [[3.03, 5.71, 6.23], [13.05, 0.97, 2.87], [4.09, 13.35, 13.44], [12.79, 8.17, 5.44], [4.02, 3.1, 0.59], [3.81, 5.87, 2.75], [0.32, 0.82, 6.52], [5.63, 7.44, 8.46], [5.39, 5.38, 11.81], [8.54, 4.81, 4.18], [12.31, 3.3, 11.46], [12.04, 10.5, 8.38], [7.56, 11.39, 11.2], [0.52, 6.51, 3.01], [5.51, 9.54, 1.03], [13.22, 4.91, 7.15], [4.96, 3.55, 8.52], [8.54, 11.94, 1.05], [9.45, 10.61, 5.99], [2.47, 6.0, 13.51], [1.8, 2.72, 3.66], [9.85, 6.8, 7.9], [3.79, 0.55, 7.26], [3.99, 11.11, 8.36], [4.08, 8.82, 11.52], [13.17, 11.53, 4.57], [5.54, 3.1, 4.73], [13.41, 3.89, 0.81], [6.7, 13.01, 8.21], [2.47, 9.18, 5.03], [11.86, 0.38, 13.49], [11.24, 10.74, 12.32], [9.09, 1.69, 2.32], [9.49, 7.32, 11.37], [6.18, 11.57, 4.45], [10.57, 0.08, 5.88], [12.88, 13.57, 10.15], [1.6, 2.35, 9.25], [6.21, 7.91, 4.8], [1.23, 1.54, 12.62], [1.81, 7.98, 8.42]]}}, "density": {"method": "The volume that VASP's r²SCAN+rVV10 gave after the learned potential's quench.", "known_error": "It was about 4% under the measured density in 32 chalcogenide glasses and films.", "g_per_cm3": 4.67}, "thermal_conductivity": {"method": "Calculated by the harmonic theory of Allen and Feldman, in r²SCAN+rVV10 without spin, by our plane-wave PAW DFT code. That relaxed the cell's atoms again at its volume, to 0.003 eV/Å, and found its force constants by perturbation theory, at 300 eV and Γ. They were interpolated to 4×4×4 wavevectors, with the long-ranged forces of the Born charges. A mode's diffusivity sums its couplings to the others by the heat flux, and we gave that sum's delta function a Gaussian's standard deviation of 0.44 meV, which is four spacings of the lower half of the modes. The modes have Bose–Einstein statistics, and the structure is frozen at every temperature. Anharmonicity, the long free paths of sound waves, any electrons' heat and a film's interfaces are left out.", "known_error": "It usually reads low, and it failed its check on changes. For about 35 chalcogenide glasses and films at room temperature, it gave a median of about 0.75 of the measured value, and 0.6 to 1.15 for eight in ten. Most bulk selenides read about 0.7, as did Ge₂Sb₂Te₅, the best-measured film, while one laboratory's films and two Te-rich glasses mostly read high. It followed the changes among bulk Ge–Ga–Se glasses, but among like tellurides it did worse than assuming none. Other temperatures are unchecked, and many such glasses soften or crystallise below 600 K.", "at_300_k_w_per_m_k": 0.184, "along_x_y_and_z_at_300_k_w_per_m_k": [0.172, 0.191, 0.189], "by_temperature_w_per_m_k": {"100 K": 0.164, "150 K": 0.175, "200 K": 0.18, "250 K": 0.182, "300 K": 0.184, "400 K": 0.185, "500 K": 0.186, "600 K": 0.186}}, "dielectric_response": {"method": "Perturbation theory in r²SCAN+rVV10 by our DFT code, on one shifted k-point, with the ions' part from the harmonic modes at Γ. One soft mode can dominate that part in a cell.", "known_error": "These weren't checked against measurements, and defect levels in a quenched cell's gap can inflate them. In 99 chalcogenide cells the electronic constant was a median 6% above that of a method in VASP, and the static one 9%. In this cell, the program warned that the k-points may be too few for this response.", "electronic_dielectric_constant": 10.3, "static_dielectric_constant": 34.7, "mean_born_charges_e": {"As": 0.17, "Ge": 2.04, "Se": -1.57}}, "notes_on_the_results": {"remarks": ["One melt gave no relaxation. The relaxation stalled."]}, "run_times": ["r²SCAN+rVV10 relaxation, perturbation theory with a field and Allen–Feldman sums in our DFT code (100 atoms): 945 s on 16 vCPUs (AMD EPYC)."]}